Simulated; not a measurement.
{"property": "binding energies and charge levels of a defect pair", "host": "wurtzite GaN", "formula": "GaN", "space_group": "P6_3mc", "defect": "In on a site of Ga next to a vacancy of Ga", "symbol": "In_Ga–v_Ga", "method": "The defects' values and the gaps are calculated by DFT, and not measured. The main ones are the hybrid HSE06's, with r²SCAN's beside them where those were obtained. The program is the DFT code (and for some runs version 0.2.0), a plane-wave PAW code, at 420 eV, with one mean-value k-point in each supercell. In every functional the cell is held at r²SCAN's lattice, and the host's sites and the distances between them are r²SCAN's. At each charge r²SCAN relaxed many starts in the small cell (sites, bonds made or broken, spins and random moves), and the best of those in the main cell. HSE06 then relaxed the best few at the charges that might be stable, with further starts where a carrier might settle on one atom. Charged cells have Kumagai and Oba's correction (Phys. Rev. B 89, 195205), by our own code, with the static permittivity. Band edges are the perfect crystal's in the same functional, a hybrid's from a coarse mesh plus r²SCAN's change to a fine one, and they aren't shifted to the measured gap. As a check of the size, r²SCAN's lowest structures were relaxed again in the large cell. There is no spin–orbit coupling, dispersion term or vibrational energy. Each run's spin is collinear and fixed. Open shells with no net spin were tried only on dangling bonds in a covalent crystal, or where some moments had turned over by themselves. Holes on separate anions were mostly tried only with parallel spins, so their net spin is undecided.", "known_error": "Against 60 measured levels of pairs, most of them in Si and none a deep one in an oxide, this method's HSE06 missed by 0.09 eV on average and by at most 0.42, so close levels or spins may be in the wrong order, and 14 of the 60 came out metastable or at or beyond a band's edge. Against 18 measured binding energies HSE06 missed by 0.21 eV on average and by at most 0.74, nearly always binding too strongly. Other functionals' values weren't checked against measurements. Levels in wide-gap oxides and nitrides are probably less sure, since they move with the share of exact exchange. The large cell moved about 95% of r²SCAN's levels and bindings by 0.09 eV or less, though it tends to move a layered host's further. Searching 61 defects again, with three times the random moves, found a lower state in HSE06 for 5 of them, by 0.2 to 0.5 eV, and at 7 of 183 stable charges.", "definitions": "The two parts are nearest neighbours of their kinds of site, and an interstitial lies beside its partner or on an atom beside it. A binding energy is the separate parts' energy less the pair's, so it's positive where they attract. At a fixed charge the parts share it in the cheapest way that their counted states allow, which may leave a hole (h⁺) or an electron (e⁻) to the crystal. At a given Fermi level each has its own stable charge, and electrons come and go at that level. A neutral defect is the lowest of its neutral state and its charged ones with their carriers given to the crystal, at the band's edge or self-trapped. Each charge has the lowest sites, shape and spin that were found for it, so a level may join states on unlike sites. Levels are thermodynamic. Stable charges, structures and unlabelled values are HSE06's. A level at or just beyond an edge is of a localised state, and may lie inside the real gap, above all where HSE06's is too narrow. Another functional's values are for the same charges, from its own valence band, and may lie outside its own gap. They're left out where no such state was obtained in it, or its lowest isn't counted. A state isn't counted if a carrier has over 30% of its weight spread on the far half of the atoms, so shallow, hydrogen-like levels are missing, and such a donor or acceptor shows as charged across the gap. Nor is one in which the host breaks down at an extreme charge, by joining its anions with more holes than the parts bring or by further atoms leaving their sites, though most that have a milder charge's shape do count, as do most pairs with v_O at +2. Such states weren't searched in full. A state's energy is its cell's less the perfect cell's, with its electrons exchanged at the valence band's top and no reservoir for its atoms. Its nearest atoms are in Å from its middle. An atom's moment is the spin in its share of the cell, which can be a neighbour's dangling bond's. A small v is a vacancy.", "notes_with_values_in_HSE06_unless_they_name_another_method": ["Some of these results are doubtful; see the notes after them."], "band_gap_eV": {"HSE06": 3.2, "r2SCAN": 2.35}, "binding_energies": {"at_fixed_charge": [{"reaction": "In_Ga(0) + v_Ga(+1) → In_Ga–v_Ga(+1)", "binding_eV": {"HSE06": -0.03, "r2SCAN": -0.02, "r2SCAN_in_the_large_cell": -0.01}}, {"reaction": "In_Ga(0) + v_Ga(0) → In_Ga–v_Ga(0)", "binding_eV": {"HSE06": 0.01, "r2SCAN": 0.0, "r2SCAN_in_the_large_cell": 0.0}}, {"reaction": "In_Ga(0) + v_Ga(-1) → In_Ga–v_Ga(-1)", "binding_eV": {"HSE06": 0.07, "r2SCAN": 0.08, "r2SCAN_in_the_large_cell": 0.1}}, {"reaction": "In_Ga(0) + v_Ga(-2) → In_Ga–v_Ga(-2)", "binding_eV": {"HSE06": 0.05, "r2SCAN": 0.06, "r2SCAN_in_the_large_cell": 0.06}}, {"reaction": "In_Ga(0) + v_Ga(-3) → In_Ga–v_Ga(-3)", "binding_eV": {"HSE06": 0.03, "r2SCAN": 0.03, "r2SCAN_in_the_large_cell": 0.04}}], "by_fermi_level_in_HSE06": [{"fermi_level": "the valence band's top", "reaction": "In_Ga(0) + v_Ga(+1) → In_Ga–v_Ga(+1)", "binding_eV": {"HSE06": -0.03}}, {"fermi_level": "mid-gap", "reaction": "In_Ga(0) + v_Ga(-1) → In_Ga–v_Ga(-1)", "binding_eV": {"HSE06": 0.07}}, {"fermi_level": "the conduction band's bottom", "reaction": "In_Ga(0) + v_Ga(-3) → In_Ga–v_Ga(-3)", "binding_eV": {"HSE06": 0.03}}], "between_neutral_defects_in_HSE06": {"binding_eV": {"HSE06": 0.01}, "with_their_carriers_in_the_crystal": []}, "further_apart_in_r2SCAN": {"charge": -3, "about": "Some pairings beyond nearest neighbours, on the nearest pair's kinds of site, each relaxed once at its spin, with no search. A negative energy means that it's bound more strongly.", "pairings": [{"sites_apart_Å": 4.5, "energy_above_the_nearest_pair_eV": {"r2SCAN": 0.0}}, {"sites_apart_Å": 4.5, "energy_above_the_nearest_pair_eV": {"r2SCAN": 0.02}}, {"sites_apart_Å": 4.5, "energy_above_the_nearest_pair_eV": {"r2SCAN": 0.03}}]}}, "stable_charges_in_HSE06": [1, 0, -1, -2, -3], "charge_transition_levels": [{"transition": "(+1/0)", "above_valence_band_eV": {"HSE06": 0.68, "r2SCAN": 0.02, "r2SCAN_in_the_large_cell": 0.03}, "below_conduction_band_in_HSE06_eV": 2.52}, {"transition": "(0/-1)", "above_valence_band_eV": {"HSE06": 1.36, "r2SCAN": 0.9, "r2SCAN_in_the_large_cell": 0.9}, "below_conduction_band_in_HSE06_eV": 1.83}, {"transition": "(-1/-2)", "above_valence_band_eV": {"HSE06": 1.85, "r2SCAN": 1.38, "r2SCAN_in_the_large_cell": 1.39}, "below_conduction_band_in_HSE06_eV": 1.35}, {"transition": "(-2/-3)", "above_valence_band_eV": {"HSE06": 2.24, "r2SCAN": 1.77, "r2SCAN_in_the_large_cell": 1.76}, "below_conduction_band_in_HSE06_eV": 0.96}], "parts_alone": {"In_Ga": {"stable_charges_in_HSE06": [0], "charge_transition_levels": []}, "v_Ga": {"stable_charges_in_HSE06": [1, 0, -1, -2, -3], "charge_transition_levels": [{"transition": "(+1/0)", "above_valence_band_eV": {"HSE06": 0.72, "r2SCAN": 0.04, "r2SCAN_in_the_large_cell": 0.04}, "below_conduction_band_in_HSE06_eV": 2.48}, {"transition": "(0/-1)", "above_valence_band_eV": {"HSE06": 1.42, "r2SCAN": 0.98, "r2SCAN_in_the_large_cell": 1.0}, "below_conduction_band_in_HSE06_eV": 1.78}, {"transition": "(-1/-2)", "above_valence_band_eV": {"HSE06": 1.83, "r2SCAN": 1.36, "r2SCAN_in_the_large_cell": 1.35}, "below_conduction_band_in_HSE06_eV": 1.37}, {"transition": "(-2/-3)", "above_valence_band_eV": {"HSE06": 2.22, "r2SCAN": 1.74, "r2SCAN_in_the_large_cell": 1.74}, "below_conduction_band_in_HSE06_eV": 0.98}]}}, "states": [{"method": "HSE06", "charge": 3, "stable_for_fermi_levels_eV": null, "net_spin_μB": 0, "structure": "One In lies on a 4-fold site of Ga, with 4 N at 2.08 to 2.12 Å. A 4-fold site of Ga is empty, 3.12 Å from the In.", "energy_eV": {"HSE06": 1977.439}, "of_which_Kumagai_Oba_correction_eV": 0.826}, {"method": "HSE06", "charge": 2, "stable_for_fermi_levels_eV": null, "net_spin_μB": 3, "structure": "One In lies on a 4-fold site of Ga, with 4 N at 2.08 to 2.12 Å. A 4-fold site of Ga is empty, 3.14 Å from the In. Of the host's other atoms, these have drawn together: N–N from 3.18 to 1.37 Å. Of the host's other atoms, these have drawn apart: Ga–N from 1.95 to 3.22 Å and N–Ga from 1.95 to 3.27 Å. Its largest moments, in μB, are 0.87 on N, 0.86 on N, 0.45 on N and 0.44 on N.", "energy_eV": {"HSE06": 1974.321}, "of_which_Kumagai_Oba_correction_eV": 0.447}, {"method": "HSE06", "charge": 1, "stable_for_fermi_levels_eV": [0.0, 0.68], "net_spin_μB": 0, "structure": "One In lies on a 4-fold site of Ga, with 4 N at 2.09 to 2.12 Å. A 4-fold site of Ga is empty, 3.16 Å from the In. Its largest moments, in μB, are 0.86 on N, -0.86 on N, 0.86 on N and -0.85 on N. With opposed moments it may be a broken-symmetry stand-in, in which case the true spin state and the gaps to other spins may differ.", "energy_eV": {"HSE06": 1974.027}, "of_which_Kumagai_Oba_correction_eV": 0.076, "nearest_atoms": ["In -0.81 0.47 1.28", "N -2.51 -0.55 0.63", "N -0.77 2.45 0.63", "N 0.96 -0.56 0.86", "N -0.78 0.45 3.39", "N 0.81 -2.55 -1.99", "N 2.62 0.57 -1.99", "N -1.01 0.59 -1.97"], "next_state_found": {"method": "HSE06", "higher_by_eV": {"HSE06": 0.01}, "net_spin_μB": 2, "structure": "One In lies on a 4-fold site of Ga, with 4 N at 2.09 to 2.12 Å. A 4-fold site of Ga is empty, 3.16 Å from the In. Its largest moments, in μB, are 0.87 on N, 0.87 on N, 0.86 on N and -0.85 on N. With opposed moments it may be a broken-symmetry stand-in, in which case the true spin state and the gaps to other spins may differ."}}, {"method": "HSE06", "charge": 0, "stable_for_fermi_levels_eV": [0.68, 1.36], "net_spin_μB": 3, "structure": "One In lies on a 4-fold site of Ga, with 4 N at 2.06 to 2.15 Å. A 4-fold site of Ga is empty, 3.07 Å from the In. Its largest moments, in μB, are 0.82 on N, 0.80 on N, 0.79 on N and 0.29 on N.", "energy_eV": {"HSE06": 1974.705}, "of_which_Kumagai_Oba_correction_eV": 0, "nearest_atoms": ["In 0.77 -0.44 1.25", "N -0.94 0.54 0.66", "N 2.55 0.52 0.66", "N 0.82 -2.47 0.66", "N 0.82 -0.48 3.40", "N -0.77 2.51 -1.95", "N -2.56 -0.58 -1.96", "N 1.05 -0.60 -1.95"], "next_state_found": {"method": "HSE06", "higher_by_eV": {"HSE06": 0.04}, "net_spin_μB": 3, "structure": "One In lies on a 4-fold site of Ga, with 4 N at 2.08 to 2.14 Å. A 4-fold site of Ga is empty, 3.12 Å from the In. Its largest moments, in μB, are 0.78 on N, 0.77 on N, 0.76 on N and 0.37 on N."}}, {"method": "HSE06", "charge": -1, "stable_for_fermi_levels_eV": [1.36, 1.85], "net_spin_μB": 2, "structure": "One In lies on a 4-fold site of Ga, with 4 N at 2.04 to 2.19 Å. A 4-fold site of Ga is empty, 2.99 Å from the In. Its largest moments, in μB, are 0.83 on N, 0.83 on N and 0.10 on N.", "energy_eV": {"HSE06": 1976.068}, "of_which_Kumagai_Oba_correction_eV": 0.264, "nearest_atoms": ["In 0.75 -0.44 1.22", "N -0.96 0.55 0.72", "N 0.98 -0.56 -1.87", "N 0.84 -2.48 0.68", "N 2.56 0.51 0.68", "N 0.83 -0.48 3.41", "N -0.76 2.52 -1.93", "N -2.57 -0.60 -1.94"], "next_state_found": {"method": "HSE06", "higher_by_eV": {"HSE06": 0.04}, "net_spin_μB": 2, "structure": "One In lies on a 4-fold site of Ga, with 4 N at 2.05 to 2.15 Å. A 4-fold site of Ga is empty, 3.03 Å from the In. Its largest moments, in μB, are 0.83 on N and 0.82 on N."}}, {"method": "HSE06", "charge": -2, "stable_for_fermi_levels_eV": [1.85, 2.24], "net_spin_μB": 1, "structure": "One In lies on a 4-fold site of Ga, with 4 N at 2.07 to 2.17 Å. A 4-fold site of Ga is empty, 3.08 Å from the In. Its largest moments, in μB, are 0.83 on N.", "energy_eV": {"HSE06": 1977.92}, "of_which_Kumagai_Oba_correction_eV": 0.823, "nearest_atoms": ["In 0.80 -0.46 1.23", "N -0.98 0.56 0.93", "N 2.54 0.55 0.67", "N 0.79 -2.47 0.66", "N -0.80 2.46 -1.89", "N -2.54 -0.53 -1.89", "N 0.96 -0.55 -1.86", "N 0.78 -0.46 3.40"], "next_state_found": {"method": "HSE06", "higher_by_eV": {"HSE06": 0.1}, "net_spin_μB": 1, "structure": "One In lies on a 4-fold site of Ga, with 4 N at 2.02 to 2.15 Å. A 4-fold site of Ga is empty, 3.07 Å from the In. Its largest moments, in μB, are 0.84 on N."}}, {"method": "HSE06", "charge": -3, "stable_for_fermi_levels_eV": [2.24, 3.2], "net_spin_μB": 0, "structure": "One In lies on a 4-fold site of Ga, with 4 N at 2.02 to 2.15 Å. A 4-fold site of Ga is empty, 3.03 Å from the In.", "energy_eV": {"HSE06": 1980.159}, "of_which_Kumagai_Oba_correction_eV": 1.732, "nearest_atoms": ["In -0.76 0.44 -1.24", "N -0.98 0.56 0.77", "N 0.92 -0.52 -2.06", "N 0.76 -2.47 0.52", "N -0.82 2.44 -2.04", "N -2.52 -0.50 -2.04", "N 2.53 0.58 0.52", "N 0.76 -0.44 3.44"], "next_state_found": {"method": "HSE06", "higher_by_eV": {"HSE06": 0.04}, "net_spin_μB": 0, "structure": "One In lies on a 4-fold site of Ga, with 4 N at 2.01 to 2.17 Å. A 4-fold site of Ga is empty, 3.06 Å from the In."}}], "search": {"charges_tried": [-5, -4, -3, -2, -1, 0, 1, 2, 3], "r2SCAN_relaxations_in_the_small_cell": 447, "r2SCAN_relaxations_in_the_main_cell": 41, "HSE06_relaxations": 36}, "host_crystal": {"lattice": "relaxed in r²SCAN", "primitive_cell_Å": ["3.1830 0.0000 0.0000", "-1.5915 2.7566 0.0000", "0.0000 0.0000 5.1833"], "atoms_Å": ["Ga 0.0000 1.8377 0.0001", "Ga 1.5915 0.9189 2.5917", "N 0.0000 1.8377 1.9530", "N 1.5915 0.9189 4.5447"], "static_permittivity_in_r2SCAN_xx_yy_zz": [9.6, 9.6, 10.6], "supercells": {"small": {"atoms": 72, "nearest_image_Å": 9.9}, "main": {"atoms": 156, "nearest_image_Å": 12.6, "matrix": [[3, -1, 1], [-2, -3, 2], [1, -2, -2]], "k_point": [0.23, 0.27, 0.25]}, "large": {"atoms": 312, "nearest_image_Å": 16.4}}}, "notes_on_the_results": {"notes_with_values_in_HSE06_unless_they_name_another_method": ["In_Ga–v_Ga(+1) is metastable: in r²SCAN the same atoms are 0.40 eV lower as another defect, which isn't counted and wasn't itself searched. There: One N lies 0.51 Å from a 4-fold site of Ga, with 1 N at 1.19 Å. One In lies 0.37 Å from a 4-fold site of Ga, with 3 N at 2.15 to 2.19 Å. A 4-fold site of N is empty, 2.11 Å from the N and 1.58 Å from the In. Those two atoms are 3.26 Å apart.", "In_Ga–v_Ga(+1) has another spin within 0.1 eV, so its spin is undecided.", "In_Ga–v_Ga(0) has another spin within 0.1 eV, so its spin is undecided.", "In r²SCAN, at some Fermi levels, the atoms of In_Ga–v_Ga are lower as another defect of charge +1, which isn't counted. There: One N lies 0.51 Å from a 4-fold site of Ga, with 1 N at 1.19 Å. One In lies 0.37 Å from a 4-fold site of Ga, with 3 N at 2.15 to 2.19 Å. A 4-fold site of N is empty, 2.11 Å from the N and 1.58 Å from the In. Those two atoms are 3.26 Å apart.", "In_Ga–v_Ga(+2) has a state in which atoms of the host have joined or left their sites to take the further holes, which isn't counted. It would lie under the less positive charges for a Fermi level below 0.40 eV.", "In_Ga–v_Ga(+3) has a state in which atoms of the host have joined or left their sites to take the further holes, which isn't counted. It would lie under the less positive charges for a Fermi level below 0.26 eV.", "v_Ga(+1) has another spin within 0.1 eV, so its spin is undecided.", "v_Ga(0) has another spin within 0.1 eV, so its spin is undecided.", "v_Ga(+2) has a state in which atoms of the host have joined or left their sites to take the further holes, which isn't counted. It would lie under the less positive charges for a Fermi level below 0.34 eV.", "v_Ga(+3) has a state in which atoms of the host have joined or left their sites to take the further holes, which isn't counted. It would lie under the less positive charges for a Fermi level below 0.28 eV."]}, "run_times": ["search of many r²SCAN relaxations, four at a time, in the small cell, 13 runs (71 to 72 atoms): 386 to 2,253 s each on 16 vCPUs (AMD EPYC).", "r²SCAN relaxation, in the main cell, 46 runs: 49 to 350 s each on 8 vCPUs (AMD EPYC, Intel Xeon).", "HSE06 band edges, in the primitive cell (4 atoms): 11 s on 32 vCPUs (AMD EPYC).", "r²SCAN band edges, in the primitive cell, 2 runs (4 atoms): 6 to 9 s each on 32 vCPUs (AMD EPYC).", "HSE06 relaxation, in the main cell, 37 runs: 6 to 20 s each on one H100.", "r²SCAN relaxation, in the large cell: 58 s on 32 vCPUs (AMD EPYC).", "r²SCAN relaxation, in the large cell, 5 runs: 6 to 10 s each on one H100."]}